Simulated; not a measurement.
{"material": "amorphous SiO₂/largely crystalline HfO₂ with an oxide layer of 75% Mg and 25% Ga", "family": "dipole layers between amorphous silica and largely crystalline hafnia", "design": {"dopant": "Ga", "codopant": "Mg", "share": 75}, "added_cations_1e14_per_cm2": {"Ga": 1.81, "Mg": 5.44}, "method": "Learned potentials made this structure. NEP89 quenched the two films, and PET-MAD relaxed them, and then, with every mass set to 25 u, melted the middle of the stack at 5000 K, held it at 3200 K for 4.5 ps, cooled it to 1400 K in 9 ps and then to 100 K, and relaxed it. r²SCAN at 500 eV (PAW, Γ point, dipole correction) then relaxed it for up to 12 steps, towards 0.12 eV/Å. Atoms tagged 0 stayed where the potentials put them, and those tagged 2 moved as one body. The undoped stacks' and crystalline oxides' values were calculated beforehand in the DFT code, with the same PAW files. A threshold shift is the vacuum step of a blank, which is the same stack with a layer of HfO₂, less this stack's.", "check_against_measurements": "This method missed its check: for six elements, differences between mean shifts were 0.32 V off, where 0.25 was allowed and predicting no change gives 0.44. That supports a large change's direction, and not its size. The other quantities are unchecked. No measured shift was compared for Ga.", "limits": "There is no silicon channel, gate metal or fixed charge, and the layer was put at the interface by hand. The potentials have no explicit long-range electrostatics. PET-MAD's energies favour large dipoles more than r²SCAN's do, so it probably exaggerates differences between layers. The slab's free faces can set its gap. The melt's height is fixed by an assumed volume for each oxide, which the added thickness mostly repeats.", "note": "This is one small glass. Its step scatters from glass to glass by 0.6 to 1.2 V, depending on the layer, so only the mean of many is a prediction. A state's shares are as the DFT code divides it among the atoms, and another division would give other shares.", "zero_of_the_shifts": "The blank only adds HfO₂ to HfO₂, which should shift nothing, yet its vacuum step lies 0.26 ± 0.05 V from that of the stack with no layer, for an unknown cause. So the zero of these shifts is unsure by about that much, and those from the blank were mostly more negative than the measured ones. This layer's mean shift is negative from the blank and positive from the stack with no layer, so the calculation doesn't show which way it moves a threshold.", "threshold_shift_of_all_cells_V": {"mean": -0.257, "standard_error": 0.077, "cells": 128, "mean_from_the_stack_with_no_layer": 0.007}, "r2SCAN": {"vacuum_step_hafnia_less_silica_eV": -0.827, "slab_gap_eV": 4.225, "highest_filled_state_shares": {"O": 0.95, "Si": 0.0, "Hf": 0.05, "Mg": 0.0, "Ga": 0.0}, "lowest_empty_state_shares": {"O": 0.61, "Si": 0.09, "Hf": 0.12, "Mg": 0.07, "Ga": 0.11}, "threshold_shift_V": -0.149, "largest_force_left_eV_per_angstrom": 0.106, "dopants": {"Ga": {"effective_coordination_number": 3.37, "oxygen_bond_angstrom": 1.823, "share_of_its_oxygens_on_Si": 0.43, "share_of_its_oxygens_on_Hf": 0.43}, "Mg": {"effective_coordination_number": 4.38, "oxygen_bond_angstrom": 2.023, "share_of_its_oxygens_on_Si": 0.36, "share_of_its_oxygens_on_Hf": 0.68}}, "Si_O_Si_bridges": 43, "oxygens_on_one_Si": 10, "O_O_bonds": 0}, "structure_from_the_learned_potentials": {"cell_angstrom": [10.5, 10.5, 29.0], "elements": "O O O O O O Si O Si Si Si O O O O O Si Si Si O O O O O O Si Si Si O O O Si O O O O Si O O O O Si O O O O Si Si O O Si Si O O Si O O O O O Si Si Si Si O O O Si O O O Si O O Hf O O Hf O Hf O O O Hf O Hf O O O O Hf O Hf Hf Hf Hf O O O O O O Hf O O O Hf O Hf O O O O Hf O O Hf Hf O O O Hf O O Hf O Hf O O O Hf Hf O O O Hf Hf O O O O Hf O O O O Mg Mg O O Mg Ga O O Ga Mg O Mg O Mg O", "tags": "10111001101101000101001001100010000101111001000010001111001111100101010121112212222122111221211121121122211112112222121221122112211122122111222111111111111111111", "positions_angstrom": [[7.932, 2.362, 10.421], [5.072, 6.774, 6.795], [5.892, 5.654, 10.026], [7.796, 4.419, 11.896], [0.76, 8.204, 12.279], [7.881, 7.636, 6.458], [1.552, 8.604, 6.8], [6.372, 8.239, 11.089], [4.251, 5.366, 10.09], [4.148, 9.952, 6.632], [7.475, 9.545, 11.121], [2.826, 9.338, 14.927], [2.979, 3.093, 6.702], [3.95, 3.863, 10.667], [3.766, 5.393, 8.524], [9.77, 1.144, 8.889], [4.413, 2.364, 6.933], [6.324, 10.195, 13.627], [8.202, 1.289, 9.293], [3.423, 4.49, 14.346], [1.189, 4.68, 8.284], [5.832, 3.13, 6.625], [0.081, 0.198, 12.841], [2.469, 7.542, 7.664], [9.342, 5.638, 5.736], [0.816, 6.647, 11.966], [4.25, 2.453, 11.467], [9.357, 4.074, 6.183], [6.7, 7.83, 8.649], [0.802, 9.751, 7.664], [1.004, 6.472, 10.356], [0.252, 5.694, 9.145], [4.373, 0.968, 6.085], [9.897, 6.681, 8.144], [2.63, 5.498, 6.201], [8.229, 6.632, 10.469], [3.447, 0.871, 9.086], [5.806, 2.609, 11.972], [0.592, 9.905, 10.29], [1.831, 5.937, 12.996], [9.897, 5.807, 12.35], [7.42, 2.819, 6.905], [1.883, 1.278, 8.903], [4.932, 9.34, 13.396], [0.444, 3.66, 6.095], [4.423, 2.023, 8.522], [1.805, 4.212, 6.827], [0.62, 0.262, 8.903], [6.758, 0.076, 12.131], [3.784, 10.035, 8.225], [9.432, 7.019, 6.604], [6.34, 7.835, 7.072], [3.254, 2.237, 12.701], [9.764, 4.673, 9.974], [6.747, 7.002, 10.006], [4.03, 7.158, 13.916], [8.34, 2.939, 5.497], [7.462, 1.465, 7.838], [5.288, 8.626, 15.938], [3.946, 1.03, 10.64], [2.887, 6.0, 14.264], [8.866, 5.321, 11.134], [4.224, 8.625, 14.757], [3.541, 6.37, 7.25], [8.438, 3.956, 7.581], [7.596, 10.334, 9.734], [2.795, 9.296, 5.927], [7.421, 2.805, 11.895], [5.598, 9.187, 6.507], [8.916, 9.046, 11.571], [0.24, 7.899, 6.061], [10.478, 9.566, 11.78], [7.732, 3.116, 21.485], [2.272, 6.458, 15.651], [0.765, 6.517, 16.921], [6.322, 4.857, 19.76], [7.732, 10.117, 21.485], [3.894, 1.362, 21.982], [1.576, 5.284, 18.44], [1.228, 6.611, 23.077], [7.776, 1.364, 23.442], [10.26, 6.613, 21.683], [10.26, 3.113, 21.685], [7.606, 3.116, 19.401], [2.523, 4.862, 23.453], [1.229, 3.111, 23.078], [0.793, 2.529, 18.415], [3.203, 10.185, 17.63], [6.013, 10.442, 17.671], [7.776, 4.863, 23.44], [6.483, 3.11, 23.072], [6.486, 8.239, 19.072], [9.146, 4.862, 21.97], [2.78, 6.676, 19.409], [5.132, 4.824, 18.219], [7.386, 10.045, 19.407], [0.082, 1.361, 23.498], [8.83, 4.811, 19.868], [6.169, 2.998, 17.808], [5.336, 1.36, 23.503], [10.177, 5.42, 15.677], [8.583, 9.934, 17.708], [1.229, 10.11, 23.078], [0.082, 4.862, 23.499], [2.482, 6.615, 21.496], [4.169, 6.607, 17.961], [9.926, 1.326, 17.642], [3.698, 4.85, 19.896], [4.834, 1.478, 18.316], [10.258, 10.111, 21.686], [0.51, 3.102, 13.94], [6.179, 1.338, 19.777], [5.007, 10.111, 21.69], [6.483, 6.61, 23.071], [2.523, 1.365, 23.454], [5.336, 8.36, 23.503], [7.768, 6.59, 19.33], [9.146, 1.362, 21.97], [3.344, 1.362, 19.761], [2.481, 3.116, 21.494], [7.733, 6.615, 21.485], [8.519, 4.91, 16.741], [1.354, 7.985, 18.958], [2.524, 8.364, 23.451], [3.895, 8.361, 21.98], [3.735, 8.49, 19.853], [7.319, 10.152, 16.117], [5.336, 4.861, 23.503], [7.775, 8.363, 23.439], [0.482, 10.428, 18.726], [2.249, 9.934, 19.38], [2.255, 3.377, 19.243], [0.082, 8.36, 23.5], [5.007, 3.111, 21.69], [7.455, 9.27, 14.332], [6.483, 10.11, 23.072], [9.146, 8.361, 21.969], [8.816, 3.191, 17.689], [8.774, 1.351, 19.664], [8.858, 8.404, 19.901], [5.007, 6.61, 21.688], [3.894, 4.861, 21.981], [2.481, 10.117, 21.496], [3.7, 3.21, 17.872], [7.9, 4.26, 15.022], [6.099, 0.857, 14.748], [9.613, 4.475, 13.978], [7.301, 2.444, 14.844], [0.633, 0.809, 16.044], [3.749, 6.577, 10.986], [10.135, 1.317, 14.281], [1.734, 9.866, 16.257], [0.548, 8.47, 16.567], [9.308, 6.661, 17.859], [2.24, 3.282, 13.692], [4.565, 7.873, 12.06], [6.863, 5.778, 17.498], [10.049, 8.681, 18.345], [8.539, 1.22, 15.822], [4.898, 8.496, 17.88], [8.232, 2.244, 13.148]]}, "structure_after_r2SCAN": {"cell_angstrom": [10.5, 10.5, 29.0], "elements": "O O O O O O Si O Si Si Si O O O O O Si Si Si O O O O O O Si Si Si O O O Si O O O O Si O O O O Si O O O O Si Si O O Si Si O O Si O O O O O Si Si Si Si O O O Si O O O Si O O Hf O O Hf O Hf O O O Hf O Hf O O O O Hf O Hf Hf Hf Hf O O O O O O Hf O O O Hf O Hf O O O O Hf O O Hf Hf O O O Hf O O Hf O Hf O O O Hf Hf O O O Hf Hf O O O O Hf O O O O Mg Mg O O Mg Ga O O Ga Mg O Mg O Mg O", "tags": "10111001101101000101001001100010000101111001000010001111001111100101010121112212222122111221211121121122211112112222121221122112211122122111222111111111111111111", "positions_angstrom": [[7.906, 2.362, 10.418], [5.072, 6.774, 6.795], [5.875, 5.663, 10.03], [7.786, 4.418, 11.879], [0.704, 8.257, 12.29], [7.881, 7.636, 6.458], [1.552, 8.604, 6.8], [6.344, 8.239, 11.102], [4.236, 5.386, 10.092], [4.148, 9.952, 6.632], [7.419, 9.57, 11.141], [2.568, 9.488, 14.915], [2.979, 3.093, 6.702], [3.91, 3.885, 10.628], [3.766, 5.393, 8.524], [9.77, 1.144, 8.889], [4.413, 2.364, 6.933], [6.117, 10.27, 13.595], [8.202, 1.289, 9.293], [3.202, 4.585, 14.528], [1.189, 4.68, 8.284], [5.832, 3.13, 6.625], [0.021, 0.296, 12.812], [2.469, 7.542, 7.664], [9.342, 5.638, 5.736], [0.756, 6.703, 11.962], [4.181, 2.504, 11.47], [9.357, 4.074, 6.183], [6.7, 7.83, 8.649], [0.802, 9.751, 7.664], [0.977, 6.496, 10.356], [0.252, 5.694, 9.145], [4.373, 0.968, 6.085], [9.897, 6.681, 8.144], [2.63, 5.498, 6.201], [8.209, 6.64, 10.452], [3.447, 0.871, 9.086], [5.748, 2.658, 11.955], [0.562, 9.907, 10.288], [1.765, 5.976, 12.986], [9.839, 5.87, 12.336], [7.42, 2.819, 6.905], [1.883, 1.278, 8.903], [4.725, 9.4, 13.37], [0.444, 3.66, 6.095], [4.423, 2.023, 8.522], [1.805, 4.212, 6.827], [0.62, 0.262, 8.903], [6.623, 0.087, 12.103], [3.784, 10.035, 8.225], [9.432, 7.019, 6.604], [6.34, 7.835, 7.072], [3.174, 2.41, 12.709], [9.759, 4.678, 9.974], [6.724, 7.016, 10.017], [3.836, 7.245, 14.019], [8.34, 2.939, 5.497], [7.462, 1.465, 7.838], [5.019, 8.833, 15.956], [3.892, 1.069, 10.657], [2.677, 6.098, 14.363], [8.848, 5.333, 11.121], [3.967, 8.775, 14.758], [3.541, 6.37, 7.25], [8.438, 3.956, 7.581], [7.581, 10.343, 9.743], [2.795, 9.296, 5.927], [7.367, 2.816, 11.878], [5.598, 9.187, 6.507], [8.863, 9.1, 11.614], [0.24, 7.899, 6.061], [10.432, 9.625, 11.789], [7.281, 3.326, 21.491], [1.936, 6.624, 15.658], [0.41, 6.726, 16.934], [5.917, 5.092, 19.762], [7.28, 10.327, 21.492], [3.442, 1.572, 21.988], [1.189, 5.479, 18.451], [0.777, 6.821, 23.083], [7.324, 1.574, 23.448], [9.809, 6.823, 21.69], [9.808, 3.323, 21.692], [7.224, 3.335, 19.398], [2.071, 5.072, 23.46], [0.777, 3.321, 23.084], [0.415, 2.719, 18.379], [2.817, 10.349, 17.622], [5.635, 10.678, 17.664], [7.324, 5.073, 23.446], [6.031, 3.32, 23.078], [6.079, 8.448, 19.067], [8.694, 5.072, 21.976], [2.39, 6.88, 19.42], [4.738, 5.029, 18.228], [6.984, 10.25, 19.414], [-0.369, 1.571, 23.504], [8.42, 5.023, 19.866], [5.779, 3.203, 17.847], [4.885, 1.57, 23.509], [9.867, 5.581, 15.702], [8.194, 10.093, 17.716], [0.777, 10.32, 23.084], [-0.37, 5.073, 23.506], [2.031, 6.825, 21.502], [3.783, 6.82, 17.964], [9.553, 1.51, 17.616], [3.294, 5.057, 19.899], [4.454, 1.689, 18.343], [9.807, 10.321, 21.693], [0.347, 3.238, 13.906], [5.755, 1.522, 19.811], [4.555, 10.321, 21.696], [6.031, 6.82, 23.077], [2.072, 1.575, 23.461], [4.884, 8.57, 23.509], [7.372, 6.795, 19.315], [8.694, 1.572, 21.976], [2.92, 1.552, 19.756], [2.029, 3.326, 21.501], [7.282, 6.825, 21.491], [8.153, 5.106, 16.696], [0.965, 8.158, 18.903], [2.072, 8.574, 23.458], [3.444, 8.571, 21.987], [3.311, 8.702, 19.861], [6.953, 10.292, 16.141], [4.884, 5.071, 23.509], [7.323, 8.573, 23.446], [0.078, 10.608, 18.723], [1.853, 10.154, 19.373], [1.849, 3.585, 19.235], [-0.37, 8.57, 23.506], [4.555, 3.321, 21.696], [7.212, 9.37, 14.375], [6.031, 10.32, 23.078], [8.695, 8.571, 21.976], [8.427, 3.408, 17.675], [8.358, 1.554, 19.645], [8.451, 8.6, 19.899], [4.556, 6.82, 21.695], [3.442, 5.071, 21.988], [2.029, 10.327, 21.502], [3.307, 3.416, 17.888], [7.661, 4.381, 14.952], [5.833, 0.979, 14.64], [9.46, 4.623, 14.025], [7.06, 2.56, 14.782], [0.296, 0.984, 16.021], [3.731, 6.593, 10.99], [9.902, 1.446, 14.195], [1.399, 10.03, 16.207], [0.189, 8.665, 16.519], [8.926, 6.859, 17.83], [2.086, 3.407, 13.687], [4.528, 7.825, 12.146], [6.489, 5.946, 17.476], [9.663, 8.864, 18.334], [8.186, 1.37, 15.867], [4.488, 8.714, 17.892], [8.121, 2.23, 13.157]]}, "run_times": ["melt and quench of 2 cells with the learned potential PET-MAD, 64 runs (161 atoms): 2,047 to 5,762 s each on 4 vCPUs (AMD EPYC, Intel Xeon).", "r²SCAN relaxation, 128 runs (161 atoms): 95 to 1,109 s each on 16 vCPUs (AMD EPYC, Intel Xeon).", "HSE06 single point, 4 runs (161 atoms): 437 to 727 s each on 16 vCPUs (AMD EPYC, Intel Xeon)."]}